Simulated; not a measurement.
{"material": "amorphous Si₉₁Ge₉ oxide", "family": "silicate glasses and oxynitrides", "design": {"base": "Si", "second": "Ge", "second_percent": 9, "third": null, "third_percent": 0, "fourth": null, "fourth_percent": 0, "nitrogen": 0}, "nominal_atomic_percent": {"Ge": 3.0, "O": 66.67, "Si": 30.33}, "method": "One cell of this glass, which learned potentials quenched from the melt and DFT then relaxed. One cell's values scatter about the glass's. Springs kept the hot anions from pairing. So fast a quench leaves more disorder than a real glass has, and the composition may really crystallise or unmix. VASP then calculated the cells in r²SCAN+rVV10 at one k-point, without spin. A cell counts as relaxed if no force is over 0.15 eV/Å. A learned potential proposes how the ions follow a strain or a field, and directions in which it slides are pinned. That can leave one cell's modulus a fifth too high. The moduli are Voigt's averages, an upper bound. Neighbours are counted within 1.32 times the cation's usual distance to its three nearest anions, and their means are over the cations. The mean bond length averages each kind of bond's median. The formation energy is from the elements' crystals and molecules, whose runs had their own cutoff and k-meshes, with no correction. The electrons' responses are plain r²SCAN's. The spectrum is of independent electrons on a finer mesh, with the empty bands raised by HSE06's shift. Tauc's line is fitted where α is 30,000 to 100,000 per cm, and no gap is given where it ends well below the cells' lowest transitions. The index is at 633 nm, from ε∞ in a finite field, with that spectrum's dispersion.", "check_against_measurements": {"summary": "Against measurements on dense films and bulk glasses of oxides and oxynitrides, this method's mean error, and its root-mean-square error in a change, were: density 1% low and 5% (45 cases); Young's modulus 18% low and 21% (29 cases); index 1% high and 3% (34 cases); dielectric constant κ 3% low and 37% (76 cases); Tauc gap 13% low and 23% (31 cases, and 1 with no value). Over amorphous materials of all sorts, they were 1% high and 2% for 50 bond lengths, and 1% high and 13% for 53 coordination numbers. No formation energy or thermal conductivity was compared.", "properties": {"density": {"bar": "met", "least_change_taken_as_resolved": "12%"}, "Young's modulus": {"bar": "missed, with an error in a change of 21% (23% among films), against a bar of 11% and 64% for predicting no change", "least_change_taken_as_resolved": "26%"}, "refractive index": {"bar": "missed, with an error in a change of 4.1% among films, against a bar of 3.5% and 19% for predicting no change", "least_change_taken_as_resolved": "7%"}, "dielectric constant κ": {"bar": "missed, with an error in a change of 37% (45% among films), against a bar of 15% and 90% for predicting no change", "least_change_taken_as_resolved": "45%"}, "Tauc gap": {"bar": "missed, with an error in a change of 23%, against a bar of 9% and 39% for predicting no change", "least_change_taken_as_resolved": "26%"}, "mean bond length": {"bar": "missed, with an error in a change of 2.7% among films, against a bar of 2% and 22% for predicting no change", "least_change_taken_as_resolved": "4%"}, "mean coordination number": {"bar": "missed, with an error in a change of 13% (15% among films), against a bar of 10% and 69% for predicting no change", "least_change_taken_as_resolved": "17%"}}}, "atoms_in_the_cell": {"Ge": 3, "O": 66, "Si": 30}, "density_g_per_cm3": 2.401, "youngs_modulus_gpa": 70.206, "mean_coordination": 4.0, "mean_bond_length_angstrom": 1.63, "formation_energy_ev_per_atom": -2.858, "static_dielectric_constant": 4.008, "refractive_index": 1.486, "bulk_modulus_gpa": 32.928, "shear_modulus_gpa": 30.667, "electronic_dielectric_constant": 2.183, "hse06_gap_between_levels_at_gamma_ev": 6.412, "failures": [], "structure_from_the_learned_potential": {"cubic_cell_side_angstrom": 11.388, "positions_angstrom": {"Ge": [[0.771, 6.953, 5.335], [8.925, 6.447, 10.61], [1.212, 10.881, 7.165]], "O": [[10.296, 9.314, 10.404], [6.232, 9.332, 7.268], [9.674, 0.179, 4.634], [10.838, 7.928, 4.765], [8.283, 10.201, 8.769], [0.266, 0.707, 6.333], [0.059, 9.602, 7.22], [5.07, 6.596, 3.365], [8.1, 6.021, 0.696], [0.434, 8.79, 2.563], [4.143, 5.488, 1.147], [2.663, 7.289, 2.323], [1.227, 3.267, 2.555], [11.334, 3.992, 9.841], [6.22, 5.04, 5.266], [9.883, 7.028, 2.456], [10.583, 4.185, 7.28], [10.567, 6.824, 11.118], [7.046, 4.482, 10.074], [2.963, 2.482, 4.398], [9.742, 8.058, 8.163], [4.039, 0.349, 2.635], [9.022, 2.964, 9.192], [0.791, 7.986, 9.229], [1.286, 8.204, 0.223], [7.683, 0.039, 2.914], [2.642, 10.035, 6.609], [1.748, 0.192, 8.678], [4.7, 6.159, 10.121], [1.41, 0.669, 2.209], [8.386, 2.917, 0.378], [8.442, 2.549, 3.039], [2.219, 4.791, 10.847], [4.658, 9.241, 5.128], [6.665, 7.58, 5.201], [4.591, 3.821, 10.301], [3.658, 2.793, 1.836], [2.32, 7.807, 5.077], [6.77, 0.489, 7.347], [9.289, 5.515, 9.178], [10.544, 2.004, 1.59], [7.638, 5.939, 3.282], [0.535, 6.902, 7.038], [9.027, 1.606, 6.633], [5.907, 10.806, 9.579], [3.005, 1.534, 6.893], [6.817, 3.083, 6.96], [0.287, 5.3, 4.934], [8.063, 7.891, 10.105], [9.287, 9.396, 3.263], [2.12, 2.797, 9.063], [4.944, 0.952, 0.264], [6.931, 1.545, 4.923], [1.615, 3.66, 6.359], [3.079, 4.916, 3.433], [2.659, 9.82, 1.591], [7.391, 10.032, 5.057], [5.662, 5.135, 7.923], [10.796, 2.749, 5.102], [6.017, 2.035, 2.444], [6.742, 1.86, 9.97], [9.673, 4.514, 2.082], [4.264, 3.716, 6.302], [2.407, 10.323, 4.095], [1.264, 2.345, 0.088], [4.211, 1.257, 9.181]], "Si": [[3.799, 5.09, 11.023], [11.333, 8.135, 7.873], [4.674, 1.525, 1.74], [2.598, 11.028, 2.651], [6.396, 6.293, 4.26], [0.764, 2.037, 1.601], [2.784, 1.441, 8.509], [9.066, 8.938, 9.361], [3.024, 9.313, 5.213], [9.273, 2.992, 1.736], [8.52, 10.581, 4.015], [10.294, 1.283, 5.663], [6.78, 10.527, 8.235], [3.749, 6.118, 2.572], [7.241, 1.539, 3.34], [2.954, 2.86, 5.973], [1.771, 8.487, 1.706], [0.031, 8.111, 10.641], [5.753, 4.241, 6.58], [5.586, 4.905, 9.51], [10.086, 4.153, 8.826], [6.21, 9.066, 5.656], [7.416, 1.668, 6.469], [0.094, 3.994, 5.925], [1.387, 3.481, 10.322], [2.753, 3.38, 3.064], [8.805, 5.88, 2.158], [5.453, 0.889, 10.121], [10.449, 8.295, 3.245], [7.799, 3.035, 10.261]]}}, "structure_relaxed_by_dft": {"cubic_cell_side_angstrom": 11.354, "positions_angstrom": {"Ge": [[0.776, 6.924, 5.31], [8.886, 6.417, 10.557], [1.213, 10.845, 7.141]], "O": [[10.271, 9.273, 10.394], [6.228, 9.289, 7.259], [9.65, 0.175, 4.603], [10.812, 7.913, 4.744], [8.269, 10.19, 8.755], [0.272, 0.715, 6.312], [0.064, 9.561, 7.156], [5.079, 6.567, 3.361], [8.077, 5.999, 0.692], [0.441, 8.795, 2.545], [4.125, 5.47, 1.155], [2.666, 7.278, 2.351], [1.202, 3.263, 2.552], [11.279, 3.986, 9.806], [6.22, 5.008, 5.249], [9.882, 7.014, 2.421], [10.543, 4.157, 7.235], [10.54, 6.77, 11.051], [7.023, 4.486, 10.045], [2.949, 2.454, 4.377], [9.71, 8.041, 8.142], [4.028, 0.358, 2.655], [8.982, 2.948, 9.155], [0.8, 7.978, 9.19], [1.299, 8.133, 0.227], [7.646, 0.057, 2.897], [2.656, 10.009, 6.605], [1.723, 0.187, 8.668], [4.673, 6.164, 10.099], [1.402, 0.665, 2.207], [8.348, 2.912, 0.383], [8.416, 2.561, 3.047], [2.195, 4.793, 10.815], [4.659, 9.213, 5.111], [6.67, 7.549, 5.2], [4.572, 3.819, 10.276], [3.625, 2.792, 1.819], [2.33, 7.774, 5.076], [6.738, 0.487, 7.337], [9.241, 5.502, 9.11], [10.498, 1.975, 1.582], [7.651, 5.917, 3.281], [0.521, 6.859, 7.011], [9.004, 1.592, 6.612], [5.883, 10.759, 9.569], [2.987, 1.512, 6.874], [6.807, 3.081, 6.974], [0.278, 5.281, 4.891], [8.024, 7.869, 10.07], [9.248, 9.368, 3.227], [2.108, 2.802, 9.026], [4.93, 0.94, 0.283], [6.897, 1.551, 4.923], [1.612, 3.653, 6.323], [3.07, 4.902, 3.444], [2.667, 9.797, 1.578], [7.372, 10.009, 5.04], [5.628, 5.139, 7.898], [10.763, 2.735, 5.053], [5.985, 2.067, 2.455], [6.708, 1.856, 9.942], [9.674, 4.499, 2.06], [4.261, 3.685, 6.283], [2.392, 10.285, 4.093], [1.255, 2.343, 0.084], [4.189, 1.251, 9.164]], "Si": [[3.774, 5.087, 10.996], [11.298, 8.105, 7.837], [4.653, 1.532, 1.748], [2.591, 10.995, 2.653], [6.406, 6.266, 4.254], [0.751, 2.028, 1.594], [2.763, 1.433, 8.493], [9.04, 8.918, 9.345], [3.027, 9.28, 5.209], [9.245, 2.981, 1.733], [8.489, 10.553, 3.987], [10.266, 1.277, 5.633], [6.76, 10.492, 8.225], [3.747, 6.101, 2.583], [7.21, 1.555, 3.341], [2.946, 2.837, 5.95], [1.781, 8.462, 1.701], [0.043, 8.065, 10.608], [5.741, 4.227, 6.567], [5.561, 4.913, 9.486], [10.042, 4.137, 8.777], [6.205, 9.034, 5.645], [7.393, 1.665, 6.467], [0.09, 3.976, 5.881], [1.369, 3.482, 10.285], [2.728, 3.372, 3.057], [8.804, 5.862, 2.143], [5.428, 0.877, 10.104], [10.426, 8.282, 3.222], [7.766, 3.028, 10.231]]}}, "run_times": ["melt and quench on the learned potential PET-MAD-S 1.6, 4 runs (99 atoms): 3,213 to 8,505 s each on 4 vCPUs (AMD EPYC, Intel Xeon).", "r²SCAN+rVV10 relaxation in VASP, 6 runs (99 atoms): 401 to 1,337 s each on 16 vCPUs (AMD EPYC, Intel Xeon).", "r²SCAN response to a field in VASP, 4 runs (99 atoms): 747 to 1,928 s each on 16 vCPUs (AMD EPYC, Intel Xeon).", "r²SCAN response to a field in VASP (again, by damped steps, as the Born charges had missed their sum rule), 2 runs (99 atoms): 2,657 to 3,435 s each on 16 vCPUs (AMD EPYC).", "r²SCAN+rVV10 force constants in VASP, 4 runs (99 atoms): 870 to 1,631 s each on 16 vCPUs (AMD EPYC, Intel Xeon).", "r²SCAN+rVV10 elastic constants in VASP, 6 runs (99 atoms): 1,456 to 2,350 s each on 16 vCPUs (AMD EPYC, Intel Xeon).", "HSE06 levels in VASP, 4 runs (99 atoms): 140 to 197 s each on 16 vCPUs (AMD EPYC, Intel Xeon).", "r²SCAN optical spectrum in VASP, 4 runs (99 atoms): 503 to 664 s each on 16 vCPUs (AMD EPYC, Intel Xeon).", "melt and quench on the learned potential PET-MAD-S 1.6 (with VASP's single points, to correct its pressure), 2 runs (99 atoms): 4,852 to 5,868 s each on 4 vCPUs (AMD EPYC)."]}